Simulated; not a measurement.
{"formula": "Rb4AcNp3O12", "space_group": "Im-3m", "property": "magnetic ground state among collinear orders", "method": {"name": "r²SCAN", "program": "dft", "known_error": "On compounds of Ce, Yb and the actinides in our tests, it told rightly whether a magnet has a net moment or is an antiferromagnet in 29 of 41, and gave moments to 30 of 43 that have no magnetic order."}, "notes": ["The moments are spins alone, and a site's is that within a sphere whose radius is about 0.4 of its atom's shortest bond.", "A label such as O1 counts that element's sites, in the structure's order.", "The values with spin–orbit coupling rest on a further run, with no atom moved and the spins started along c. All the others leave it out. A small change in an actinide's spin doesn't show that the coupling matters little.", "A partly filled 5f shell has several states in r²SCAN, and a calculation can end in one that is up to 0.1 eV per atom above the lowest, with another gap and another ranking of the magnetic orders.", "The moments on neptunium are the spins alone, without the orbital moment, which opposes the spin and is usually as large or larger. The real moments on neptunium, and their order, may be quite different, or they may vanish.", "r²SCAN puts the filled 5f levels of neptunium too high and the empty ones too low, so the real gap may be much wider than r²SCAN's, as it was by 1.5 to 2 eV in our tests of three dioxides.", "The ground state's band edges weren't searched for again with spin–orbit coupling, so its gap with that may be too wide. The ground state's two gaps alone don't show whether spin–orbit coupling has inverted the bands.", "With spin–orbit coupling a gap in r²SCAN is usually too narrow, unless the bands are inverted, so it needn't be nearer the real one than the gap without."], "caution": "Some of these results are doubtful; see the notes after them.", "values": {"magnetic_order": "antiferromagnetic", "kind_of_order_is_decided_in_this_method": false, "net_moment_μB_per_formula_unit": 0.0, "site_moments_μB": {"Np": [1.69, -1.69, 0.99, -0.99], "O1": [0.06, -0.06, 0.0], "O2": [0.08, -0.08, 0.04, -0.04]}, "with_spin_orbit": {"sizes_of_spin_moments_μB": {"Np": {"from": 0.92, "to": 1.54}}}, "without_it_on_the_same_k_points": {"sizes_of_spin_moments_μB": {"Np": {"from": 0.99, "to": 1.69}}}, "list_of_orders_from_another_structure_or_filling": [{"order": "spins opposed in 1/3 of the Np–Np pairs at 4.39 Å and 2/3 at 6.21 Å", "energy_meV_per_magnetic_atom": -0.9}, {"order": "parallel spins", "energy_meV_per_magnetic_atom": 0}, {"order": "the ground state's order (spins opposed in 2/3 of the Np–Np pairs at 4.39 Å and half at 6.21 Å)", "energy_meV_per_magnetic_atom": 9.1}, {"order": "spins opposed in 2/3 of the Np–Np pairs at 4.39 Å and 2/3 at 6.21 Å", "energy_meV_per_magnetic_atom": 10.4}, {"order": "spins opposed in all of the Np–Np pairs at 4.39 Å and none at 6.21 Å", "energy_meV_per_magnetic_atom": 26}]}, "structure": {"cell": {"a": 8.79}, "sites": [["Rb", "8c", 0.25, 0.25, 0.25], ["Ac", "2a", 0, 0, 0], ["Np", "6b", 0, 0.5, 0.5], ["O", "12d", 0.25, 0, 0.5], ["O", "12e", 0.277, 0, 0]], "relaxed_in": "r²SCAN", "starting_structure": "a calculated one from the Alexandria database"}, "ground_state": {"method": "r²SCAN", "program": "dft", "energy_above_hull_meV_per_atom": 36}, "notes_on_the_results": {"notes": ["By their coarse meshes of k-points, the list's energies can be several meV off.", "The runs in the list of orders had another structure, spin state or filling of the orbitals than the ground state, so their energies don't measure the coupling of its spins.", "The magnetic order is undecided, since the lowest states are too close to rank with confidence. One of them has a net moment of 2.0 μB per formula unit, and the values are for another. Spins are opposed in 2/3 of the Np–Np pairs at 4.40 Å and in half at 6.22 Å. The pairs that O bridges at over 140° are Np–O–Np at 4.40 Å (180°), 2/3 opposed.", "This is the lowest state found from 14 collinear starts. The list's distances and energies, per Np, are from rougher runs with fewer k-points, on the structure to which parallel spins first relaxed. With the two compared states relaxed and with the full k-points, this state lies 5.0 meV per Np below parallel spins. The order that is lowest in the list ends 2.4 meV per Np above this one. The gap depends on the order: in r²SCAN and on the same k-points, another state, with a net moment of 2.0 μB per formula unit, has a gap that is 0.15 eV narrower. The list leaves out the state without moments, which lies at +541.", "Parallel spins gain 59 meV per Np on leaving the crystal's symmetry, under which the electrons share a degenerate level's orbitals equally. That comes from filling some of those orbitals rather than others, together with the distortion, and mostly from the filling if the atoms hardly move. The comparison of the orders allows for it.", "Spin–orbit coupling, which the search of orders leaves out, splits an f shell's levels by itself, so the real crystal may gain nothing by distorting.", "In its magnetic order, a distortion shifts atoms by up to 0.09 Å, which is averaged out in the structure that is given. Before that averaging, 2/3 of Np has 6 O (2 at 1.97, 2 at 2.11 and 2 at 2.20 Å) and 1/3 has 6 O (2 at 1.95 and 4 at 2.29 Å)."]}}